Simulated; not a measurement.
{"formula": "La2Ni4AlSn3", "space_group": "P-4m2", "property": "orbital make-up of the electronic states", "method": {"name": "r²SCAN, with Löwdin's projections of the states", "program": "our DFT code", "known_error": "In our tests on 61 crystals, our DFT code and VASP agreed within 0.05 eV on a centre and 1 point on a share nine times in ten, but another choice of orbitals often changes a share by 10 to 60% of itself, and typically moves a centre by 0.1 eV, or by 0.3 for an early metal's d and 0.7 for a metal's p."}, "notes": ["Our DFT code projects the states on free atoms' orbitals, made orthogonal by Löwdin's method, and our own script averages over energy, so counts and shares are approximate.", "A shell's centre is the mean energy of the middle 80% of its filled states, over all its element's atoms, and its marks are the means around their 10% and 90% points. Its count includes its share of the bonds, so a formally empty shell has one too.", "Energies are from the Fermi level, and states are counted down to −12 eV, or −17 for La 5d, Al 3p, Sn 5s and Sn 5p. A shell may have gaps between its marks, so its centre is a mean and needn't be a level. Weight in a distant band can pull a mark far out, and the centre too.", "Densities of states are of both spins, and are converged to about 5%, except beside narrow peaks and in dips. Those at the Fermi level are averaged over about 0.1 eV, so beside a steep edge they take in its tail.", "The rest of the states lies in shells that aren't named, such as most elements' outer s, or in no orbital, as between the atoms. Most metals' empty p shells aren't projected on, so their neighbours' counts and shares take in part of that weight.", "The d shell of La is wide enough to take in part of the neighbours' states, so its weight in the filled states and at the Fermi level can be too high.", "The f shell of La is empty in the free atom, so its count is mixed in from other states, and its weight in the filled states and at the Fermi level depends much on the projection.", "These states are calculated without spin–orbit coupling, which would split Sn 5p."], "structure": {"cell": {"a": 4.389, "c": 10.207}, "sites": [["La", "2g", 0, 0.5, 0.2469], ["Ni", "1a", 0, 0, 0], ["Ni", "1b", 0.5, 0.5, 0], ["Ni", "2g", 0, 0.5, 0.6243], ["Al", "1c", 0.5, 0.5, 0.5], ["Sn", "1d", 0, 0, 0.5], ["Sn", "2g", 0, 0.5, 0.8736]], "relaxed_in": "r²SCAN", "starting_structure": "a calculated one from the Alexandria database"}, "values": {"filled_shells": {"La 5d": {"electrons_per_atom": 2.2, "centre_eV": -2.33, "lower_mark_eV": -6.8, "upper_mark_eV": -0.3}, "La 4f": {"electrons_per_atom": 0.2, "centre_eV": -1.6, "lower_mark_eV": -4.3, "upper_mark_eV": -0.2}, "Ni 3d": {"electrons_per_atom": 8.9, "centre_eV": -1.7, "lower_mark_eV": -2.8, "upper_mark_eV": -0.8}, "Al 3p": {"electrons_per_atom": 2.2, "centre_eV": -2.86, "lower_mark_eV": -7.8, "upper_mark_eV": -0.4}, "Sn 5s": {"electrons_per_atom": 1.4, "centre_eV": -7.75, "lower_mark_eV": -9.0, "upper_mark_eV": -3.9}, "Sn 5p": {"electrons_per_atom": 3.0, "centre_eV": -2.82, "lower_mark_eV": -5.3, "upper_mark_eV": -0.6}}, "states_at_the_fermi_level_per_eV_per_atom": 0.7, "mean_states_per_eV_per_atom_in_ranges_from_the_fermi_level": {"−1.5 to 0 eV": 1.18, "−0.3 to 0 eV": 0.75, "0 to 0.3 eV": 0.61, "0 to 1.5 eV": 0.43}, "shares_at_the_fermi_level_percent": {"Ni 3d": 38, "La 5d": 24, "Sn 5p": 20, "Al 3p": 7, "La 4f": 2, "Sn 5s": 1, "the rest": 7}, "states_at_the_fermi_level_per_eV_per_atom_of_its_element": {"La 5d": 0.86, "La 4f": 0.081, "Ni 3d": 0.67, "Al 3p": 0.52, "Sn 5s": 0.032, "Sn 5p": 0.46}}, "ground_state": {"method": "r²SCAN", "program": "our DFT code", "energy_above_hull_meV_per_atom": 63, "magnetic_order": "none"}, "notes_on_the_results": {"notes": ["Within 1.5 eV of the Fermi level the density of states, per eV and atom and averaged over about 0.1 eV, is highest (4.06) at the lower end of that range. Within 1.5 eV of the Fermi level it is lowest (0.25) at the upper end of that range."]}, "run_times": {"this_property": ["Our DFT code, r²SCAN single point with density of states (10 atoms, 256 k-points, 1,575-point k-mesh for the density of states): 36 s on 16 vCPUs (AMD EPYC)."]}}